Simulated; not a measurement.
{"formula": "Ba12MgAg6", "space_group": "Im-3", "property": "Bader charges", "method": {"name": "r²SCAN, with Bader's analysis of the density", "program": "our DFT code", "known_error": "In our tests on over 100 crystals, our DFT code's and VASP's mean charges of an element differed by 0.01 e in the median, and by about 0.3 e at most, in perchlorates, where our DFT code's match a calculation with all the electrons."}, "notes": ["A Bader charge is not an oxidation state: in a salt it's usually smaller, and in an alloy it also counts how the atoms share the space.", "Our own script averages the atoms' charges, and gives any maximum of the density on a bond between two like atoms of a non-metal or metalloid to those atoms.", "The remaining notes are on the crystal's structure and ground state.", "r²SCAN can give a metal moments that are too large, or that the real one lacks, and can choose the wrong order."], "caution": "Some of these results are doubtful; see the notes after them.", "structure": {"cell": {"a": 11.927}, "sites": [["Ba", "24g", 0, 0.1812, 0.3049], ["Mg", "2a", 0, 0, 0], ["Ag", "12e", 0.1194, 0, 0.5]], "relaxed_in": "r²SCAN", "starting_structure": "a calculated one from the Alexandria database"}, "values": {"mean_charges_e": null}, "ground_state": {"method": "r²SCAN", "program": "our DFT code", "energy_above_hull_meV_per_atom": 9, "magnetic_order": "ferromagnetic"}, "notes_on_the_results": {"notes": ["A run for this analysis departs from the ground state's: a moment differs by 0.84 μB. So one of the two isn't converged, or they are in different states. For that reason its figures, which follow, don't count as the crystal's values.", "Bader charges, in e, as each element's mean: Ba +0.86, Mg −1.72 and Ag −1.32.", "The density has maxima away from the nuclei, whose 0.71 electrons per formula unit belong to no atom.", "The atoms' regions have mean volumes, in Å³, of: Ba 41.2, Mg 75.4 and Ag 43.2. They leave out 2% of the cell, where the density is under 0.001 electrons per bohr³ or belongs to no atom."]}, "run_times": {"this_property": ["Our DFT code, r²SCAN single point with Bader charges, 2 runs (19 atoms, 6×6×6 k-mesh, spin-polarised): 2.5 to 2.8 min each on 16 vCPUs (Intel Xeon)."]}}